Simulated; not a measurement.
{"formula": "Sr2AtO6H", "space_group": "P1", "property": "refractive index and optical absorption", "method": {"name": "r²SCAN by independent particles, moved to HSE06's gap, without excitons, local fields, phonons or spin–orbit coupling", "program": "dft", "known_error": "In our tests on 54 crystals with direct gaps over 1.2 eV, it missed the refractive index measured below the gap by 3% on average, while Abbe numbers were about a quarter too high, and absorption near the edge was often only half the measured."}, "notes": ["If p, d or f levels of At form a band edge, spin–orbit coupling mixes them, which can brighten a weak or forbidden transition, though not one that parity forbids, and can shrink the spread between polarisations.", "The onsets share the error of HSE06's gap. In our tests on 150 semiconductors to which it gave 1 to 4 eV, HSE06 missed the measured gap by 0.3 eV on average, and was up to about 1 eV too narrow in ionic ones.", "The remaining notes are on the crystal's structure and ground state.", "Nearly all the compounds of At from which the hull is built are copies of like elements' compounds, so a missing competing phase is likelier than usual.", "Spin–orbit coupling, left out unless a result names it, is strong in At. In our r²SCAN tests it raised four astatides' formation energies by 0.2 eV per At atom, lowered KAtF₄'s by as much, and narrowed the astatides' gaps by up to 0.9 eV.", "The gap in r²SCAN is typically 20 to 30% too narrow, by our tests."], "structure": {"cell": {"a": 5.327, "b": 5.913, "c": 5.922, "alpha": 94.65, "beta": 114.7, "gamma": 116.71}, "sites": [["Sr", "1a", 0, 0, 0], ["Sr", "1a", 0.0453, 0.5734, 0.4699], ["At", "1a", 0.5291, 0.294, 0.7287], ["O", "1a", 0.0577, 0.1368, 0.4746], ["O", "1a", 0.4419, 1.0123, 0.3974], ["O", "1a", 0.4245, 0.9913, 0.8678], ["O", "1a", 0.6151, 0.5834, 0.5695], ["O", "1a", 0.6179, 0.5345, 0.0345], ["O", "1a", 0.9818, 0.3954, 0.8818], ["H", "1a", 0.6369, 1.0143, 0.4232]], "relaxed_in": "r²SCAN", "starting_structure": "a guess, made by putting other elements into another crystal's structure, with its cell estimated from like compounds, by learned potentials and a fit to DFT's volumes"}, "values": {"refractive_index_at_long_wavelengths": 1.92, "electronic_permittivity": 3.67, "refractive_index_at_589_nm": 1.98, "refractive_index_at_589_nm_by_polarisation": {"at 31° from c": 1.92, "at 28° from b": 1.98, "nearly perpendicular to the bc plane": 2.05}, "birefringence_at_long_wavelengths": 0.11, "birefringence_at_589_nm": 0.136, "abbe_number": 15, "onset_of_direct_absorption_at_1_per_μm_eV": 3.08, "onset_above_band_gap_eV": 0.18, "onset_of_direct_absorption_at_10_per_μm_eV": 3.56, "direct_absorption_at_589_nm_per_μm": 0, "efficiency_of_an_ideal_solar_cell_0.5_μm_thick_by_direct_absorption_percent": 3.6}, "ground_state": {"method": "r²SCAN", "program": "dft", "energy_above_hull_meV_per_atom": 58, "magnetic_order": "none"}, "notes_on_the_results": {"notes": ["Every transition is moved up by 1.06 eV, which makes the least direct gap 3.02 eV, as in HSE06. The band gap in HSE06 is 2.90 eV, and without phonons nothing is absorbed between the two.", "The transition across r²SCAN's least direct gap, at Γ, is weak: its Kane energy 2|p|²/m is 0.11 eV, as a mean over polarisations. No transition at that point up to 3.0 eV higher has a mean Kane energy of 1 eV.", "Some polarisation reaches 1 per μm at 3.03 eV, and at 3.28 eV all of them do, a spread of 0.24 eV. The first polarisation lies at 12° from a and the last at 58° from b, 86° apart.", "Up to 10 eV, the mean ε₂, smoothed by 0.1 eV, has peaks of 2.6 at 4.4 eV, 7.8 at 8.3 eV and 5.1 at 9.3 eV.", "Sunlight (AM1.5G) offers 2.4 mA/cm² above the band gap of 2.90 eV, of which a film 500 nm thick on a mirror, with no reflection at its front, absorbs 1.5 by direct transitions. With only the radiative loss of a perfect absorber with that gap, a film's efficiency would be 3.6%.", "Spin–orbit coupling, which is left out, widens the band gap by 0.05 eV, but hardly changes the least direct one."]}, "run_times": {"this_property": ["HSE06 single point with band energies (10 atoms, 80 k-points, bands at 4 k-points): 52 s on 16 vCPUs (Intel Xeon).", "r²SCAN single point with independent-particle optics, 2 runs (10 atoms, 150 k-points): 44 s (1 k-point for the optics, 25 empty bands) and 3.5 min (41 empty bands, k·p interpolation between the k-points) on 4 vCPUs.", "Together these used 31 vCPU-minutes."]}}